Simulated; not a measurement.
{"material": "amorphous SiO₂/largely crystalline HfO₂ with an oxide layer of 75% Pa and 25% Ga", "family": "dipole layers between amorphous silica and largely crystalline hafnia", "design": {"dopant": "Pa", "codopant": "Ga", "share": 25}, "added_cations_1e14_per_cm2": {"Ga": 1.81, "Pa": 5.44}, "method": "Learned potentials made this structure. NEP89 quenched the two films, and PET-MAD relaxed them, and then, with every mass set to 25 u, melted the middle of the stack at 5000 K, held it at 3200 K for 4.5 ps, cooled it to 1400 K in 9 ps and then to 100 K, and relaxed it. r²SCAN at 500 eV (PAW, Γ point, dipole correction) then relaxed it for up to 12 steps, towards 0.12 eV/Å. Atoms tagged 0 stayed where the potentials put them, and those tagged 2 moved as one body. The undoped stacks' and crystalline oxides' values were calculated beforehand in the DFT code, with the same PAW files. A threshold shift is the vacuum step of a blank, which is the same stack with a layer of HfO₂, less this stack's.", "check_against_measurements": "This method missed its check: for six elements, differences between mean shifts were 0.32 V off, where 0.25 was allowed and predicting no change gives 0.44. That supports a large change's direction, and not its size. The other quantities are unchecked. No measured shift was compared for Ga. No measured shift was compared for Pa.", "limits": "There is no silicon channel, gate metal or fixed charge, and the layer was put at the interface by hand. The potentials have no explicit long-range electrostatics. PET-MAD's energies favour large dipoles more than r²SCAN's do, so it probably exaggerates differences between layers. The slab's free faces can set its gap. The melt's height is fixed by an assumed volume for each oxide, which the added thickness mostly repeats.", "note": "This is one small glass. Its step scatters from glass to glass by 0.6 to 1.2 V, depending on the layer, so only the mean of many is a prediction. A state's shares are as the DFT code divides it among the atoms, and another division would give other shares.", "zero_of_the_shifts": "The blank only adds HfO₂ to HfO₂, which should shift nothing, yet its vacuum step lies 0.26 ± 0.05 V from that of the stack with no layer, for an unknown cause. So the zero of these shifts is unsure by about that much, and those from the blank were mostly more negative than the measured ones. This layer's mean shift is negative from the blank and positive from the stack with no layer, so the calculation doesn't show which way it moves a threshold.", "threshold_shift_of_all_cells_V": {"mean": -0.136, "standard_error": 0.065, "cells": 128, "mean_from_the_stack_with_no_layer": 0.129}, "r2SCAN": {"vacuum_step_hafnia_less_silica_eV": -1.436, "slab_gap_eV": 2.759, "highest_filled_state_shares": {"Si": 0.0, "O": 0.93, "Hf": 0.03, "Pa": 0.04, "Ga": 0.0}, "lowest_empty_state_shares": {"Si": 0.0, "O": 0.12, "Hf": 0.01, "Pa": 0.87, "Ga": 0.0}, "threshold_shift_V": 0.17, "largest_force_left_eV_per_angstrom": 0.118, "dopants": {"Ga": {"effective_coordination_number": 4.19, "oxygen_bond_angstrom": 1.876, "share_of_its_oxygens_on_Si": 0.33, "share_of_its_oxygens_on_Hf": 0.56}, "Pa": {"effective_coordination_number": 5.17, "oxygen_bond_angstrom": 2.171, "share_of_its_oxygens_on_Si": 0.24, "share_of_its_oxygens_on_Hf": 0.62}}, "Si_O_Si_bridges": 42, "oxygens_on_one_Si": 12, "O_O_bonds": 0}, "structure_from_the_learned_potentials": {"cell_angstrom": [10.5, 10.5, 30.0], "elements": "Si O Si O O O O O O Si O O Si O O O Si O O O Si O O O Si O O O O O Si O Si Si Si Si Si Si O O O O O Si Si O O O Si O O Si O Si Si O O Si O Si O O O O Si O O O O O Si O O O O Hf O O O O Hf O O Hf O Hf Hf O O O O O Hf O Hf O Hf O Hf Hf Hf O Hf O Hf O Hf O Hf O O Hf O O Hf O Hf O O O O O O Hf Hf Hf Hf O O O O Hf O O O O O O O O O Hf O O O O Pa O O O O O Pa O O O Pa Ga Pa Pa O O O O O Ga O O Pa O", "tags": "11010110011110111000000011111010111100011100100100101001100110111001000112222112122212121111211211121212221122211211221112111221122222221111221211111111111111111111111111", "positions_angstrom": [[8.747, 4.155, 13.697], [7.497, 0.521, 13.125], [9.562, 9.841, 6.786], [9.746, 0.518, 11.713], [8.583, 8.67, 6.178], [1.038, 3.81, 12.25], [8.642, 5.49, 12.797], [3.155, 3.699, 8.341], [9.185, 4.072, 6.081], [2.94, 6.512, 11.372], [3.864, 10.32, 10.127], [9.167, 9.152, 10.021], [7.676, 8.52, 9.949], [2.905, 9.26, 8.073], [3.756, 5.851, 12.745], [5.73, 3.378, 10.107], [2.698, 9.267, 9.733], [1.441, 1.63, 7.776], [7.373, 2.01, 6.26], [2.531, 6.176, 7.791], [7.741, 3.559, 6.712], [5.068, 5.57, 8.07], [2.299, 7.861, 5.85], [6.284, 1.317, 8.532], [8.447, 1.41, 12.088], [1.203, 2.701, 9.996], [10.326, 8.578, 12.365], [5.431, 3.735, 12.715], [3.381, 2.996, 11.332], [8.574, 0.166, 7.802], [0.376, 8.454, 13.909], [7.752, 3.458, 8.368], [5.182, 10.204, 11.045], [6.943, 2.529, 9.441], [5.194, 5.235, 13.314], [4.956, 2.859, 11.44], [7.122, 0.737, 7.275], [2.515, 6.272, 6.173], [0.587, 4.054, 7.796], [1.97, 5.482, 15.988], [4.208, 1.341, 14.08], [3.405, 5.481, 10.206], [2.121, 0.061, 5.872], [1.067, 1.28, 6.208], [7.693, 6.817, 12.541], [4.037, 5.784, 5.696], [10.129, 0.573, 5.873], [1.206, 9.673, 10.264], [3.575, 5.255, 8.625], [0.416, 9.106, 7.297], [6.202, 6.256, 12.654], [7.108, 8.424, 6.876], [8.332, 0.916, 15.756], [5.492, 5.781, 6.51], [1.964, 9.177, 6.747], [6.5, 9.594, 10.312], [4.988, 9.49, 12.461], [1.657, 3.068, 8.513], [7.347, 8.009, 8.436], [1.816, 2.632, 11.473], [7.761, 7.293, 10.995], [6.373, 9.893, 6.717], [3.134, 7.922, 10.577], [1.722, 1.26, 12.291], [10.293, 9.603, 11.103], [0.985, 2.749, 5.498], [1.237, 5.369, 5.625], [7.851, 1.945, 10.655], [6.233, 7.219, 6.244], [6.572, 4.59, 6.184], [0.334, 4.105, 6.196], [5.407, 1.288, 11.562], [5.237, 5.235, 14.925], [2.404, 8.294, 22.681], [0.641, 3.36, 24.496], [4.153, 7.18, 22.968], [5.899, 5.774, 22.482], [0.487, 1.816, 20.831], [9.408, 1.681, 18.662], [7.657, 0.554, 24.433], [5.985, 10.489, 20.384], [4.149, 3.364, 24.494], [0.648, 0.552, 24.439], [4.147, 1.929, 22.97], [8.422, 5.994, 16.073], [0.653, 7.177, 22.974], [9.567, 5.856, 20.305], [7.645, 3.363, 24.492], [2.379, 2.225, 18.879], [5.884, 8.842, 18.912], [4.388, 7.453, 16.476], [10.087, 4.269, 14.684], [9.396, 4.513, 24.069], [7.604, 3.831, 14.798], [4.277, 3.023, 19.153], [2.392, 0.517, 22.484], [7.574, 2.726, 19.241], [6.138, 3.928, 19.876], [7.938, 9.45, 14.967], [2.395, 4.512, 24.07], [2.683, 0.359, 20.323], [5.897, 3.045, 22.674], [9.527, 0.207, 20.214], [4.146, 5.804, 24.436], [0.643, 1.927, 22.967], [4.16, 8.612, 24.496], [6.719, 4.993, 16.336], [0.914, 4.772, 19.948], [5.898, 4.514, 24.064], [7.653, 8.613, 24.494], [5.904, 8.297, 22.673], [10.333, 6.07, 16.507], [4.679, 4.475, 17.556], [9.396, 5.773, 22.489], [2.358, 6.147, 20.326], [0.65, 1.122, 16.36], [9.406, 9.765, 24.065], [9.407, 8.295, 22.681], [0.874, 7.788, 17.049], [10.429, 3.988, 17.347], [4.131, 1.844, 20.829], [0.658, 8.61, 24.502], [3.045, 9.934, 18.477], [0.508, 3.014, 19.219], [7.943, 8.176, 18.575], [7.648, 1.929, 22.963], [5.906, 9.762, 24.064], [4.141, 7.101, 20.894], [7.686, 1.491, 20.821], [5.901, 0.52, 22.482], [7.644, 5.806, 24.441], [7.653, 7.18, 22.969], [4.15, 0.554, 24.438], [2.394, 3.041, 22.684], [9.402, 0.52, 22.478], [2.39, 5.769, 22.486], [9.442, 6.667, 18.468], [2.968, 6.612, 18.559], [5.816, 1.396, 18.843], [7.509, 3.358, 17.308], [0.647, 5.802, 24.446], [2.405, 9.763, 24.07], [4.212, 9.762, 20.803], [9.395, 3.047, 22.676], [5.907, 9.986, 15.195], [9.484, 9.54, 18.333], [1.043, 9.705, 17.433], [1.791, 9.254, 13.902], [0.613, 7.103, 20.873], [7.695, 6.806, 20.61], [7.863, 9.507, 20.272], [0.882, 9.964, 19.91], [9.358, 2.469, 16.256], [9.01, 3.979, 19.876], [9.972, 9.33, 14.984], [7.428, 8.666, 16.724], [2.251, 0.846, 14.328], [5.611, 0.325, 13.565], [4.799, 9.321, 17.014], [5.629, 6.023, 19.909], [6.662, 6.292, 18.1], [8.94, 2.752, 12.887], [3.73, 4.592, 20.216], [1.525, 6.404, 12.097], [7.872, 7.983, 13.634], [3.497, 5.854, 16.975], [2.152, 3.052, 14.58], [0.32, 6.92, 14.522], [1.663, 4.967, 13.853], [3.009, 10.138, 16.059]]}, "structure_after_r2SCAN": {"cell_angstrom": [10.5, 10.5, 30.0], "elements": "Si O Si O O O O O O Si O O Si O O O Si O O O Si O O O Si O O O O O Si O Si Si Si Si Si Si O O O O O Si Si O O O Si O O Si O Si Si O O Si O Si O O O O Si O O O O O Si O O O O Hf O O O O Hf O O Hf O Hf Hf O O O O O Hf O Hf O Hf O Hf Hf Hf O Hf O Hf O Hf O Hf O O Hf O O Hf O Hf O O O O O O Hf Hf Hf Hf O O O O Hf O O O O O O O O O Hf O O O O Pa O O O O O Pa O O O Pa Ga Pa Pa O O O O O Ga O O Pa O", "tags": "11010110011110111000000011111010111100011100100100101001100110111001000112222112122212121111211211121212221122211211221112111221122222221111221211111111111111111111111111", "positions_angstrom": [[8.889, 4.341, 13.538], [7.637, 0.687, 13.045], [9.562, 9.841, 6.786], [9.845, 0.66, 11.6], [8.583, 8.67, 6.178], [1.117, 4.006, 12.181], [8.794, 5.701, 12.693], [3.155, 3.699, 8.341], [9.185, 4.072, 6.081], [3.055, 6.627, 11.323], [3.925, 10.423, 10.098], [9.227, 9.247, 9.968], [7.731, 8.62, 9.899], [2.905, 9.26, 8.073], [3.884, 5.976, 12.687], [5.723, 3.446, 10.036], [2.773, 9.349, 9.714], [1.441, 1.63, 7.776], [7.373, 2.01, 6.26], [2.531, 6.176, 7.791], [7.741, 3.559, 6.712], [5.068, 5.57, 8.07], [2.299, 7.861, 5.85], [6.284, 1.317, 8.532], [8.563, 1.561, 11.985], [1.232, 2.72, 10.005], [10.407, 8.724, 12.318], [5.543, 3.882, 12.629], [3.428, 3.1, 11.345], [8.574, 0.166, 7.802], [0.534, 8.63, 13.832], [7.752, 3.458, 8.368], [5.248, 10.305, 11.012], [6.922, 2.554, 9.408], [5.318, 5.366, 13.266], [5.002, 2.973, 11.404], [7.122, 0.737, 7.275], [2.515, 6.272, 6.173], [0.587, 4.054, 7.796], [2.263, 5.718, 15.866], [4.378, 1.569, 14.003], [3.434, 5.536, 10.194], [2.121, 0.061, 5.872], [1.067, 1.28, 6.208], [7.808, 7.006, 12.504], [4.037, 5.784, 5.696], [10.129, 0.573, 5.873], [1.289, 9.758, 10.24], [3.575, 5.255, 8.625], [0.416, 9.106, 7.297], [6.333, 6.415, 12.683], [7.108, 8.424, 6.876], [8.633, 1.186, 15.581], [5.492, 5.781, 6.51], [1.964, 9.177, 6.747], [6.562, 9.695, 10.277], [5.092, 9.641, 12.46], [1.657, 3.068, 8.513], [7.347, 8.009, 8.436], [1.853, 2.765, 11.475], [7.82, 7.414, 10.952], [6.373, 9.893, 6.717], [3.284, 8.024, 10.54], [1.748, 1.414, 12.331], [10.36, 9.718, 11.032], [0.985, 2.749, 5.498], [1.237, 5.369, 5.625], [7.882, 2.026, 10.593], [6.233, 7.219, 6.244], [6.572, 4.59, 6.184], [0.334, 4.105, 6.196], [5.478, 1.404, 11.514], [5.349, 5.352, 14.876], [2.771, 8.681, 22.488], [1.008, 3.748, 24.303], [4.52, 7.567, 22.775], [6.266, 6.161, 22.289], [0.858, 2.178, 20.638], [9.751, 2.008, 18.461], [8.024, 0.941, 24.24], [6.304, 10.851, 20.221], [4.516, 3.752, 24.301], [1.015, 0.938, 24.246], [4.514, 2.316, 22.776], [8.68, 6.22, 15.955], [1.02, 7.564, 22.781], [9.926, 6.203, 20.142], [8.012, 3.75, 24.299], [2.738, 2.582, 18.691], [6.185, 9.174, 18.788], [4.786, 7.671, 16.224], [10.246, 4.418, 14.503], [9.763, 4.9, 23.876], [7.768, 4.061, 14.667], [4.634, 3.352, 18.959], [2.759, 0.904, 22.291], [7.937, 3.09, 19.089], [6.499, 4.265, 19.742], [8.138, 9.719, 14.843], [2.762, 4.899, 23.876], [3.026, 0.742, 20.155], [6.264, 3.432, 22.481], [9.838, 0.564, 20.059], [4.513, 6.191, 24.242], [1.01, 2.314, 22.774], [4.526, 8.999, 24.303], [6.966, 5.245, 16.224], [1.279, 5.151, 19.685], [6.265, 4.901, 23.87], [8.02, 9.0, 24.301], [6.271, 8.684, 22.48], [10.574, 6.347, 16.435], [5.026, 4.752, 17.419], [9.763, 6.16, 22.295], [2.728, 6.507, 20.115], [0.922, 1.277, 16.179], [9.773, 10.152, 23.872], [9.774, 8.682, 22.488], [1.152, 8.04, 16.946], [10.723, 4.259, 17.162], [4.488, 2.205, 20.65], [1.025, 8.997, 24.308], [3.389, 10.268, 18.338], [0.854, 3.364, 19.032], [8.218, 8.504, 18.46], [8.015, 2.316, 22.77], [6.273, 10.149, 23.871], [4.496, 7.462, 20.711], [8.062, 1.843, 20.642], [6.268, 0.907, 22.289], [8.011, 6.193, 24.248], [8.02, 7.567, 22.775], [4.517, 0.941, 24.244], [2.761, 3.428, 22.491], [9.769, 0.907, 22.285], [2.756, 6.156, 22.293], [9.72, 6.974, 18.309], [3.42, 6.939, 18.358], [6.162, 1.763, 18.685], [7.852, 3.654, 17.159], [1.014, 6.189, 24.253], [2.772, 10.15, 23.876], [4.539, 10.146, 20.668], [9.762, 3.434, 22.483], [6.12, 10.311, 15.151], [9.795, 9.828, 18.212], [1.323, 9.955, 17.371], [1.921, 9.458, 13.799], [0.977, 7.459, 20.667], [8.053, 7.173, 20.438], [8.18, 9.871, 20.132], [1.213, 10.343, 19.71], [9.652, 2.736, 16.075], [9.393, 4.311, 19.73], [10.135, 9.469, 14.932], [7.656, 8.978, 16.622], [2.454, 1.035, 14.291], [5.762, 0.531, 13.476], [5.058, 9.536, 16.895], [5.975, 6.321, 19.799], [6.954, 6.597, 17.983], [9.038, 2.937, 12.727], [4.113, 4.96, 20.034], [1.651, 6.573, 12.064], [7.985, 8.197, 13.57], [3.843, 6.127, 16.743], [2.257, 3.226, 14.475], [0.521, 7.093, 14.448], [1.8, 5.151, 13.772], [3.237, 10.219, 15.926]]}, "run_times": ["melt and quench of 2 cells with the learned potential PET-MAD, 64 runs (170 atoms): 2,707 to 6,638 s each on 4 vCPUs (AMD EPYC, Intel Xeon).", "r²SCAN relaxation, 128 runs (170 atoms): 291 to 1,567 s each on 16 vCPUs (AMD EPYC, Intel Xeon).", "HSE06 single point, 4 runs (170 atoms): 476 to 1,054 s each on 16 vCPUs (AMD EPYC, Intel Xeon)."]}